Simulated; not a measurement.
{"title": "First ligand exchange, on TiN(111), with a full layer of O in the places of the next N, and H on one O in three: ZnEt₂ binds at O–H and loses Et as C₂H₆", "sort": "first ligand exchange", "process": "Steps of this sort occur in a precursor's half-cycle of atomic layer deposition. These molecules and this surface are one of many combinations that were calculated for comparison, and need not be a working process.", "equation": "O–H* + ZnEt₂ → O–ZnEt* + C₂H₆", "notation": "A star marks what is bound to the surface. Et is ethyl.", "surface": "TiN(111), with a full layer of O in the places of the next N, and H on one O in three", "molecules": ["ZnEt₂, diethylzinc (DEZ)", "C₂H₆, ethane"], "series": [{"series": "on several surfaces: ZnEt₂ binds at X–H and loses Et as C₂H₆", "what_changes": "the surface", "here": "TiN(111), with a full layer of O in the places of the next N, and H on one O in three"}], "method": {"slab": "The slab was cut from the bulk crystal, with 7 atomic layers, of which 4 are Ti. The lowest 3 are held at the bulk's places. A held layer of O covers its back. The cell has r²SCAN+rVV10's own lattice constants. The full, ordered layer is an idealised ending. For this record DFT relaxed all but the 48 held atoms of the slab's 112 (Ti₄₈N₃₆H₄O₂₄), in a periodic cell of 10.35 by 10.35 Å at 120° (0.93 nm²) that is 27.5 Å high.", "dft": "Plane-wave PAW DFT in our DFT code, with a cutoff of 540 eV (around which the plane waves fade out), a 3×3 mesh of k-points shifted from Γ by 0.5 and 0.5 of a step, Gaussian smearing of 0.2 eV and a dipole correction. Each gas is one molecule in a box, at the same cutoff. Structures were converged on r²SCAN+rVV10's own forces, to 0.03 eV/Å unless a doubt says otherwise, by our optimiser, in which a learned potential only chooses the next point. Each energy is then a single point with a search for lower electronic states, magnetic ones included. The values in rev-vdW-DF2 and RPBE are such single points on r²SCAN+rVV10's structures, and not those methods' own minima or saddles. RPBE has no dispersion term, so can put a state that dispersion binds, as it does a large adsorbed molecule, far too high.", "search": "Paths were searched with the potential PET-MAD (PET-MAD-S 1.6, learned from r²SCAN without spin), with D3(BJ) added. From 6 choices of reacting atoms it relaxed 224 poses with the bonds half made, tried to climb from 32 of them to saddles, and drove the bonds from 20 other starts, and found 33 paths, repeats included. The choices were of these sorts: at an OH bonded to three Ti, with that group's own hydrogen; at an O atom bonded to three Ti, with the proton of a neighbour, an OH bonded to three Ti; at an OH bonded to three Ti, with that group's own hydrogen, from a start that also touches an O atom bonded to three Ti. A second learned potential made 172 further searches for saddles and relaxed 200 poses of the adsorbed gas. The path that is given began as the second potential's proposal. 9 of the lowest paths were then tried in DFT. The record gives one that runs downhill from the gas if there is one, and otherwise the lowest, preferring those without side reactions. Each saddle has a negative curvature in DFT, and was followed down on both sides. A lower path, or another reaction altogether, may exist. Any barrier between the gas and the path's start wasn't searched for in DFT.", "zero_point_terms": "They are harmonic, from the vibrations of 19 atoms at and around the reacting bonds, with all the others held. Each is for r²SCAN+rVV10's own states, and needn't suit a method whose value is between others. None is given for a value whose free molecule isn't wholly among those atoms.", "warnings": "The optimiser's points go through the program's interface for dynamics, which can warn of a trajectory's energy whenever the search jumps to an unrelated structure. A real change of electronic state at a given structure shows against its single point, and is then listed as a doubt."}, "known_errors": ["This sort of step missed our check against measurements. Against 4 measured apparent activation energies, of silanes with silica's OH and of water with Al–CH₃, with zero-point terms added, r²SCAN+rVV10 was off by 0.27 eV on average (31% of their mean size), and too low in 2. On the same structures the error was 0.26 eV (30%) in HSE06-D3(BJ), 0.28 eV (33%) in rev-vdW-DF2, 0.48 eV (56%) in RPBE. Of 5 differences over 0.3 eV between those cases, r²SCAN+rVV10 had the right sign in 3, and was off by 0.45 eV (55%) on average. One reference was measured in supercritical CO₂, and one is our slope through two measured rates. No barrier of a metal precursor, or on a nitride, was checked. As a rough test of energies, one molecule's ligand exchanges in r²SCAN+rVV10 released this share of a whole cycle's measured heat, which includes the film's condensation: 72% for Al₂O₃.", "In 97 random steps of this kind, searched with one potential, a second search with twice the tries found a path more than 0.1 eV lower, or one with no barrier, in 16, where barriers averaged 0.9 eV. Three slower ones hadn't ended, and neither search can find a mechanism that wasn't among its routes.", "On our structures, mostly of non-metals, VASP's single points repeated 133 of r²SCAN+rVV10's barriers to 0.008 eV on average (1% of their mean size), and 159 reaction energies to 0.012 eV (1%). A finer k-mesh moved such values by under 0.01 eV on average (under 1%), and by 0.17 eV at most.", "Energies are electronic ones, extrapolated to no smearing, with no zero-point, thermal or entropy terms and no spin–orbit coupling. They hold for this slab and coverage, and the slab's size wasn't varied for this case."], "reacting_bonds": {"site_and_mechanism": "at an O atom bonded to three Ti, with the proton of a neighbour, an OH bonded to three Ti", "bonds_to_form": ["H94–C115", "Zn113–O95"], "bonds_to_break": ["O93–H94", "Zn113–C115"]}, "outcome": "One saddle was found on the path. The path's largest rise is from the path's end to the products apart.", "values": [{"quantity": "barrier", "definition": "The energy of the saddle less that of the path's start.", "eV": {"r²SCAN+rVV10": 0.13, "rev-vdW-DF2": 0.17, "RPBE": 0.32}, "agreement": "The slab's 2 methods with dispersion span 0.04 eV, or 31% of r²SCAN+rVV10's value.", "zero_point_term_to_add_eV": {"r²SCAN+rVV10": -0.12}}, {"quantity": "saddle's energy from the gas", "definition": "The energy of the saddle less that of the reactants apart. It's negative where the saddle lies below the gas's level.", "eV": {"r²SCAN+rVV10": -0.66, "rev-vdW-DF2": -0.39, "RPBE": 0.67}, "agreement": "The slab's 2 methods with dispersion agree on the sign, and span 0.27 eV, or 41% of r²SCAN+rVV10's value. RPBE, without dispersion, has the opposite sign to r²SCAN+rVV10."}, {"quantity": "reverse barrier", "definition": "The energy of the saddle less that of the path's end.", "eV": {"r²SCAN+rVV10": 1.5, "rev-vdW-DF2": 1.48, "RPBE": 1.61}, "agreement": "The slab's 2 methods with dispersion span 0.02 eV, or 1% of r²SCAN+rVV10's value.", "zero_point_term_to_add_eV": {"r²SCAN+rVV10": -0.13}}, {"quantity": "largest rise", "definition": "Each method's own largest rise from one state to a later one, between the reactants and the products, among the states that it calculated. In r²SCAN+rVV10 it's from the path's end to the products apart.", "eV": {"r²SCAN+rVV10": 0.33, "rev-vdW-DF2": 0.28, "RPBE": 0.67}, "agreement": "The slab's 2 methods with dispersion span 0.05 eV, or 15% of r²SCAN+rVV10's value.", "zero_point_term_to_add_eV": {"r²SCAN+rVV10": -0.04}}, {"quantity": "adsorption energy", "definition": "The energy of the path's start less that of the reactants apart. It's negative where the gas binds, before it reacts. Only places near the reacting sites were searched.", "eV": {"r²SCAN+rVV10": -0.78, "rev-vdW-DF2": -0.56, "RPBE": 0.35}, "agreement": "The slab's 2 methods with dispersion agree on the sign, and span 0.22 eV, or 28% of r²SCAN+rVV10's value. RPBE, without dispersion, has the opposite sign to r²SCAN+rVV10."}, {"quantity": "reaction energy", "definition": "The energy of the products apart less that of the reactants apart. It's negative where the step releases energy. The surface after was relaxed from this path's end, and may not be in its lowest form.", "eV": {"r²SCAN+rVV10": -1.83, "rev-vdW-DF2": -1.58, "RPBE": -1.11}, "agreement": "The slab's 2 methods with dispersion agree on the sign, and span 0.25 eV, or 14% of r²SCAN+rVV10's value. RPBE, without dispersion, has the same sign as r²SCAN+rVV10."}, {"quantity": "reaction energy to the lowest product found", "definition": "The same equation's energy, to the lowest product of a separate search over sites and conformers, which a learned potential proposed and DFT relaxed. No path to that product was calculated. This case's series take this value. Its route or site, before it relaxed: at an OH bonded to three Ti, with that group's own hydrogen. In it O93 is bonded to Zn113, Ti83, Ti79 and Ti82; Zn113 is bonded to C115, O93, O95 and O91.", "eV": {"r²SCAN+rVV10": -1.89, "rev-vdW-DF2": -1.64, "RPBE": -1.11}, "agreement": "The slab's 2 methods with dispersion agree on the sign, and span 0.25 eV, or 13% of r²SCAN+rVV10's value. RPBE, without dispersion, has the same sign as r²SCAN+rVV10."}, {"quantity": "reaction energy before anything leaves", "definition": "The energy of the path's end less that of the reactants apart.", "eV": {"r²SCAN+rVV10": -2.16, "rev-vdW-DF2": -1.87, "RPBE": -0.94}, "agreement": "The slab's 2 methods with dispersion agree on the sign, and span 0.29 eV, or 13% of r²SCAN+rVV10's value. RPBE, without dispersion, has the same sign as r²SCAN+rVV10."}, {"quantity": "desorption energy of what leaves", "definition": "The energy of the products apart less that of the path's end. It includes the surface's relaxation afterwards, and no barrier to it was searched for.", "eV": {"r²SCAN+rVV10": 0.33, "rev-vdW-DF2": 0.28, "RPBE": -0.17}, "agreement": "The slab's 2 methods with dispersion agree on the sign, and span 0.05 eV, or 15% of r²SCAN+rVV10's value. RPBE, without dispersion, has the opposite sign to r²SCAN+rVV10.", "zero_point_term_to_add_eV": {"r²SCAN+rVV10": -0.04}}], "rate_constants": {"about": "log₁₀ of rates in s⁻¹ over one saddle at one site, by harmonic transition-state theory. Each takes its method's energies, and r²SCAN+rVV10's quantum vibrations of the atoms that the zero-point terms cover, with those under 50 cm⁻¹ raised to that. The spread is that of the methods with dispersion. It isn't the whole error, since tunnelling, other paths, anharmonic motion and the other atoms' entropy are left out. None is given where a barrier is too low for the theory, or from a molecule that the method binds by under 3kT. They haven't been checked against measurements, and aren't rates of growth or etching.", "tables": [{"of": "From the path's start over the saddle. The molecule can desorb instead, so this doesn't rank gases by how readily they react. Another stretch of the step rises by more than this barrier, so the whole step can be slower.", "rates": [{"celsius": 100, "log10_per_second": {"r²SCAN+rVV10": null, "rev-vdW-DF2": 11.8, "RPBE": null}}, {"celsius": 200, "log10_per_second": {"r²SCAN+rVV10": null, "rev-vdW-DF2": 12.0, "RPBE": null}}, {"celsius": 300, "log10_per_second": {"r²SCAN+rVV10": null, "rev-vdW-DF2": 12.1, "RPBE": null}}, {"celsius": 400, "log10_per_second": {"r²SCAN+rVV10": null, "rev-vdW-DF2": 12.1, "RPBE": null}}]}, {"of": "Backwards from the path's end over the saddle. The molecule can desorb instead, so this doesn't rank gases by how readily they react.", "rates": [{"celsius": 100, "log10_per_second": {"r²SCAN+rVV10": -7.0, "rev-vdW-DF2": -6.6, "RPBE": null}, "spread_in_decades": 0.4}, {"celsius": 200, "log10_per_second": {"r²SCAN+rVV10": -3.1, "rev-vdW-DF2": -2.8, "RPBE": null}, "spread_in_decades": 0.3}, {"celsius": 300, "log10_per_second": {"r²SCAN+rVV10": -0.6, "rev-vdW-DF2": -0.3, "RPBE": null}, "spread_in_decades": 0.3}, {"celsius": 400, "log10_per_second": {"r²SCAN+rVV10": 1.2, "rev-vdW-DF2": 1.4, "RPBE": null}, "spread_in_decades": 0.2}]}]}, "states": {"about": "All of these are r²SCAN+rVV10's, unless a key names another method. An atom's number is its place in the cell, and a bonded neighbour is any atom within about 1.3 times the sum of the covalent radii, which at a saddle can be a mere contact. Energies count from the surface before the step, with any arriving gas far away. An imaginary wavenumber is from DFT's curvature along a direction that the optimiser's model gave, so its size is a lower limit. Stiff vibrations are the harmonic ones above 1300 cm⁻¹, of the atoms around the reacting bonds alone. Where a molecule has no bound empty level, its LUMO is a state of its box. The dipole is the whole cell's, and is positive where its positive end is on top.", "in_order": [{"state": "the surface before the step", "is": "a minimum", "lengths_Å": {"O93–H94": 0.96}, "stiff_vibrations_per_cm": [3809], "bonded_neighbours_Å": {"O93": "H94 0.96, Ti83 2.13, Ti82 2.13, Ti79 2.13", "H94": "O93 0.96", "O95": "Ti80 1.97, Ti83 1.97, Ti75 1.97"}, "bader_charges_e": {"O93": -1.31, "H94": 0.61, "O95": -1.23}, "work_function_eV": 3.53, "dipole_e_Å": 1.23}, {"state": "the arriving gas", "is": "a molecule of ZnC₄H₁₀", "lengths_Å": {"Zn113–C115": 1.93}, "bonded_neighbours_Å": {"Zn113": "C122 1.93, C115 1.93", "C115": "H120 1.10, H119 1.10, C114 1.53, Zn113 1.93"}, "bader_charges_e": {"Zn113": 0.78, "C115": -0.31}, "homo_lumo_gap_eV": {"r²SCAN+rVV10": 5.15}}, {"state": "the path's start", "is": "a minimum", "energy_eV": -0.78, "lengths_Å": {"H94–C115": 2.04, "Zn113–O95": 3.29, "O93–H94": 0.97, "Zn113–C115": 1.98}, "bonded_neighbours_Å": {"O93": "H94 0.97, Ti83 2.10, Ti82 2.11, Ti79 2.11", "H94": "O93 0.97", "O95": "Ti83 1.97, Ti75 1.98, Ti80 1.98", "Zn113": "C122 1.97, C115 1.98, O91 2.26", "C115": "H120 1.10, H119 1.10, C114 1.54, Zn113 1.98"}, "bader_charges_e": {"O93": -1.34, "H94": 0.63, "O95": -1.23, "Zn113": 0.88, "C115": -0.35, "sum over the atoms from the gas": 0.03}, "work_function_eV": 4.05, "dipole_e_Å": 0.96, "other_bonds_since_the_reactants": "O91–Zn113 formed"}, {"state": "the saddle", "is": "a saddle", "energy_eV": -0.66, "lengths_Å": {"H94–C115": 1.5, "Zn113–O95": 2.51, "O93–H94": 1.15, "Zn113–C115": 2.09}, "angles_deg": {"O93–H94–C115": 165, "Zn113–C115–H94": 70, "C115–Zn113–O95": 110}, "imaginary_wavenumber_per_cm": 670, "bonded_neighbours_Å": {"O93": "H94 1.15, Ti83 2.06, Ti82 2.07, Ti79 2.07", "H94": "O93 1.15", "O95": "Ti83 1.99, Ti80 2.00, Ti75 2.01", "Zn113": "C122 1.97, C115 2.09, O91 2.11", "C115": "H120 1.10, H119 1.10, C114 1.53, Zn113 2.09"}, "bader_charges_e": {"O93": -1.3, "H94": 0.5, "O95": -1.27, "Zn113": 0.99, "C115": -0.4}, "work_function_eV": 3.87, "dipole_e_Å": 1.05, "other_bonds_since_the_reactants": "O91–Zn113 formed"}, {"state": "the path's end", "is": "a minimum", "energy_eV": -2.16, "lengths_Å": {"H94–C115": 1.09, "Zn113–O95": 2.23, "O93–H94": 4.68, "Zn113–C115": 4.89}, "bonded_neighbours_Å": {"O93": "Zn113 1.98, Ti83 2.05, Ti79 2.05, Ti82 2.08", "H94": "C115 1.09", "O95": "Ti80 2.01, Ti83 2.02, Ti75 2.02, Zn113 2.23", "Zn113": "C122 1.93, O93 1.98, O95 2.23, O91 2.27", "C115": "H119 1.09, H94 1.09, H120 1.09, C114 1.52"}, "bader_charges_e": {"O93": -1.31, "H94": -0.02, "O95": -1.29, "Zn113": 1.05, "C115": 0.04}, "work_function_eV": 3.85, "dipole_e_Å": 1.06, "other_bonds_since_the_reactants": "O91–Zn113 and O93–Zn113 formed"}, {"state": "the surface after the step", "is": "a minimum", "lengths_Å": {"Zn113–O95": 2.24}, "stiff_vibrations_per_cm": [1452, 3020, 3068], "bonded_neighbours_Å": {"O93": "Zn113 1.98, Ti83 2.05, Ti79 2.05, Ti82 2.08", "O95": "Ti80 2.01, Ti83 2.02, Ti75 2.03, Zn113 2.24", "Zn113": "C122 1.93, O93 1.98, O95 2.24, O91 2.26"}, "bader_charges_e": {"O93": -1.31, "O95": -1.29, "Zn113": 1.05}, "work_function_eV": 3.88, "dipole_e_Å": 1.05, "other_bonds_since_the_reactants": "O91–Zn113 and O93–Zn113 formed"}, {"state": "the leaving gas", "is": "a molecule of C₂H₆", "lengths_Å": {"H94–C115": 1.09}, "bonded_neighbours_Å": {"H94": "C115 1.09", "C115": "H120 1.09, H119 1.09, H94 1.09, C114 1.52"}, "bader_charges_e": {"H94": -0.02, "C115": 0.06}, "homo_lumo_gap_eV": {"r²SCAN+rVV10": 8.37}}]}, "structures": {"about": "Positions in Å of the reacting groups and the atoms that hold them, with the vacuum along +z. The slab is periodic in its plane, so two bonded atoms may be printed a cell apart. The minima and saddles are r²SCAN+rVV10's.", "the path's start": "Ti75 3.36 11.94 14.25; Ti79 0.79 7.46 14.23; Ti80 0.90 10.40 14.23; Ti82 3.49 5.91 14.26; Ti83 3.49 9.03 14.26; O91 0.02 8.95 15.32; O93 2.58 7.47 15.35; H94 2.43 7.50 16.31; O95 2.58 10.44 15.28; Zn113 0.55 9.11 17.51; C114 2.96 7.73 18.61; C115 1.52 7.50 18.13; H116 3.38 6.85 19.11; H117 3.65 7.99 17.80; H118 3.01 8.56 19.32; H119 0.91 7.24 19.01; H120 1.44 6.60 17.51; C121 -0.80 10.64 19.57; C122 -0.37 10.75 18.10; H123 0.05 10.46 20.23; H124 -1.30 11.54 19.92; H125 -1.50 9.81 19.72; H126 -1.25 10.95 17.48; H127 0.31 11.61 18.01", "the saddle": "Ti75 3.36 11.92 14.26; Ti79 0.82 7.45 14.22; Ti80 0.89 10.41 14.19; Ti82 3.47 5.94 14.29; Ti83 3.48 8.99 14.26; O91 0.06 8.96 15.34; O93 2.57 7.49 15.32; H94 2.27 7.71 16.41; O95 2.55 10.41 15.31; Zn113 1.14 9.36 17.10; C114 3.56 7.97 18.36; C115 2.12 7.69 17.90; H116 3.83 7.37 19.23; H117 4.27 7.75 17.57; H118 3.69 9.02 18.63; H119 1.42 7.87 18.73; H120 1.98 6.63 17.69; C121 0.68 10.69 19.66; C122 0.54 10.92 18.15; H123 1.71 10.46 19.94; H124 0.37 11.56 20.25; H125 0.07 9.85 19.99; H126 -0.51 11.15 17.93; H127 1.14 11.80 17.87", "the path's end": "Ti75 3.36 11.92 14.26; Ti79 0.83 7.43 14.22; Ti80 0.89 10.41 14.19; Ti82 3.45 5.98 14.32; Ti83 3.50 8.97 14.22; O91 0.06 8.95 15.30; O93 2.54 7.55 15.35; H94 -0.13 4.53 17.71; O95 2.56 10.38 15.31; Zn113 1.83 8.80 16.71; C114 1.63 5.54 18.43; C115 0.77 4.30 18.29; H116 2.56 5.32 18.97; H117 1.91 5.93 17.45; H118 1.11 6.33 18.97; H119 0.45 3.91 19.25; H120 1.33 3.50 17.78; C121 -0.24 9.16 18.66; C122 1.27 9.31 18.49; H123 -0.55 8.12 18.51; H124 -0.57 9.46 19.65; H125 -0.80 9.75 17.93; H126 1.57 10.36 18.64; H127 1.81 8.73 19.24"}, "run_times": ["search for the step's paths with the learned potential PET-MAD and D3(BJ) (127 atoms): 2,633 s on 16 vCPUs (Intel Xeon).", "first guesses at the step's saddles with the learned potential PET-MAD and D3(BJ) (127 atoms): 741 s on 16 vCPUs (AMD EPYC).", "searches for saddles and their ends with a learned potential, and not DFT, 3 runs (127 atoms): 33 to 201 s each on one shared H100.", "turning groups about their bonds, with no energies: 4 s on 4 vCPUs (Intel Xeon).", "relaxations with a learned potential, and not DFT, 2 runs (119 to 127 atoms): 34 to 51 s each on one shared H100.", "checks of the proposed structures with the learned potential PET-MAD and D3(BJ), 2 runs (127 atoms): 94 to 182 s each on 8 vCPUs (AMD EPYC, Intel Xeon).", "r²SCAN+rVV10 relaxation in our DFT code, with the learned potential PET-MAD choosing the steps, 10 runs (112 to 127 atoms): 150 to 712 s each on 16 vCPUs (AMD EPYC, Intel Xeon).", "r²SCAN+rVV10 single point in our DFT code, with a search for lower electronic states, 13 runs (112 to 127 atoms): 718 to 1,287 s each on 16 vCPUs (AMD EPYC, AMD EPYC 9755, Intel Xeon, Intel Xeon 6975P-C).", "r²SCAN+rVV10 relaxation of a molecule in our DFT code, with the learned potential PET-MAD choosing the steps, 3 runs (8 to 15 atoms): 21 to 30 s each on 8 vCPUs (AMD EPYC, Intel Xeon).", "r²SCAN+rVV10 single point of a molecule in our DFT code, with a search for lower electronic states, 3 runs (8 to 15 atoms): 21 to 37 s each on 8 vCPUs (AMD EPYC).", "r²SCAN+rVV10 search for saddles and their ends in our DFT code, with the learned potential PET-MAD choosing the steps (127 atoms): 7,254 s on 16 vCPUs (AMD EPYC).", "search for the lowest product with the learned potential PET-MAD and D3(BJ) (127 atoms): 398 s on 16 vCPUs (AMD EPYC).", "rev-vdW-DF2 single point in our DFT code, with a search for lower electronic states, 2 runs (112 to 119 atoms): 526 to 635 s each on 16 vCPUs (AMD EPYC, Intel Xeon).", "RPBE single point in our DFT code, with a search for lower electronic states, 2 runs (112 to 119 atoms): 374 to 1,436 s each on 16 vCPUs (AMD EPYC, Intel Xeon).", "rev-vdW-DF2 single point of a molecule in our DFT code, with a search for lower electronic states, 2 runs (8 to 15 atoms): 18 to 21 s each on 8 vCPUs (AMD EPYC).", "RPBE single point of a molecule in our DFT code, with a search for lower electronic states, 2 runs (8 to 15 atoms): 9 to 12 s each on 8 vCPUs (AMD EPYC, AMD EPYC 9755).", "rev-vdW-DF2 single points on 4 structures in our DFT code, with a search for lower electronic states (127 atoms): 1,444 s on 16 vCPUs (AMD EPYC).", "RPBE single points on 4 structures in our DFT code, with a search for lower electronic states (127 atoms): 4,732 s on 16 vCPUs (Intel Xeon).", "r²SCAN+rVV10 force constants by finite differences in our DFT code, 5 runs (112 to 127 atoms): 1,766 to 13,072 s each on 16 vCPUs (AMD EPYC, AMD EPYC 9755, Intel Xeon).", "r²SCAN+rVV10 force constants by finite differences in our DFT code, 2 runs (8 to 15 atoms): 151 to 366 s each on 8 vCPUs (AMD EPYC, AMD EPYC 9755)."]}